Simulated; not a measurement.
{"formula": "Pt2CuSn", "space_group": "I4/mmm", "property": "relaxed structure and formation energy", "method": {"name": "r²SCAN", "program": "our DFT code", "known_error": "On alloys and other crystals with few anions or none in our tests, it missed measured formation enthalpies by 0.05 eV per atom and volumes by 1.5% on average. Its competing phases and elements may have used any of our builds. Put on one zero, their energies agreed within 0.13 meV per atom in nine of ten, but about one magnetic run in fifty ended in another state."}, "notes": ["A learned potential took the relaxation's first steps, and DFT finished it. No distortion of lower symmetry was looked for, except any that an order of spins or orbitals brings, so the crystal may be unstable against one.", "The values with spin–orbit coupling rest on a further run, with no atom moved. All the others leave it out. In our tests on six compounds, our DFT code and VASP differed by 0.01 eV per atom on average in the coupling's effect on the formation energy.", "The hull is built from a list of measured and predicted phases of these elements, in the same method. Most of those were relaxed by a learned potential and then loosely by DFT, which in a few left the potential's cell as it was.", "In our tests the cohesive energies of 22 transition metals missed by 0.4 eV per atom on average, and a compound carries its elements' errors in proportion.", "The states at the Fermi level are averaged over about 0.1 eV.", "The formation energy is relative to fcc Pt, fcc Cu and grey Sn.", "Our list of phases has no other structure of this formula, so none was compared.", "r²SCAN puts grey tin, the reference for Sn, about 0.1 eV per atom too far below white tin, the metal (against the real difference in Mehl et al., arXiv:2010.07168). So a metal's formation energy can be about 0.1 eV too high for each Sn atom, as our fit to measured intermetallics also finds, with a wide scatter. That changes its energy above the hull only where elemental Sn is a competing phase."], "values": {"formation_energy_eV_per_atom": -0.36, "energy_above_hull_meV_per_atom": 43, "cohesive_energy_eV_per_atom": 4.99, "band_gap_eV": 0.0, "states_at_fermi_level_per_eV_per_atom": 0.25, "unenhanced_sommerfeld_coefficient_mJ_per_K2_per_mol_of_atoms": 0.6, "density_g_per_cm3": 15.33, "volume_Å3_per_atom": 15.5, "magnetic_order": "none", "formation_energy_with_spin_orbit_eV_per_atom": -0.325, "band_gap_with_spin_orbit_eV": 0.0, "states_at_fermi_level_with_spin_orbit_per_eV_per_atom": 0.26, "dimensions_of_bonding": 3, "is_polar": false, "nearest_neighbours_Å": {"Pt–Cu": 2.78, "Pt–Sn": 2.78}, "neighbours": {"Pt": "4 Cu at 2.78 Å, 4 Sn at 2.78 Å and 4 Pt at 2.85 Å [cuboctahedron]", "Cu": "8 Pt at 2.78 Å and 4 Sn at 2.85 Å [cuboctahedron]", "Sn": "8 Pt at 2.78 Å and 4 Cu at 2.85 Å [cuboctahedron]"}, "lowest_mixture_of_other_formulas": [{"formula": "Pt4Cu3Sn", "space_group": "I4/mmm", "share_of_atoms": 0.667, "formation_energy_eV_per_atom": -0.301, "structure_is_from": "Alexandria"}, {"formula": "PtSn", "space_group": "P6_3/mmc", "share_of_atoms": 0.333, "formation_energy_eV_per_atom": -0.607, "structure_is_from": "the Materials Project"}], "energy_above_that_mixture_meV_per_atom": 43}, "structure": {"cell": {"a": 4.03, "c": 7.637}, "sites": [["Pt", "4d", 0, 0.5, 0.25], ["Cu", "2a", 0, 0, 0], ["Sn", "2b", 0, 0, 0.5]], "relaxed_in": "r²SCAN", "before_relaxation": {"source": "a calculated one from the Alexandria database", "space_group": "I4/mmm", "cell": {"a": 4.082, "c": 7.674}, "sites": [["Pt", "4d", 0, 0.5, 0.25], ["Cu", "2a", 0, 0, 0], ["Sn", "2b", 0, 0, 0.5]]}}, "notes_on_the_results": {"notes": ["The relaxed crystal is itself among the listed phases, one from Alexandria.", "No lower state came from starting with parallel spins."]}, "run_times": {"relaxation_and_ground_state": ["The learned potential PET-MAD, first guess at the structure, which DFT may not use (4 atoms): 13 s on 4 vCPUs (AMD EPYC).", "Our DFT code, r²SCAN single point, 4 runs (4 atoms): from 5 s (576 k-points, light settings) to 7 s (576 k-points, spin-polarised, light settings) on 4 vCPUs (AMD EPYC), summing to 25 s.", "Our DFT code, r²SCAN relaxation (4 atoms, 600 k-points, 6 steps): 11 s on 4 vCPUs (AMD EPYC).", "Our DFT code, r²SCAN relaxation (4 atoms, 3,456 k-points, 6 steps): 13 s on 16 vCPUs (AMD EPYC).", "Our DFT code, r²SCAN single point with band energies (4 atoms, 800 k-points, bands at 301 k-points): 10 s on 4 vCPUs (AMD EPYC).", "Our DFT code, r²SCAN single point with density of states (4 atoms, 14×14×14 k-mesh): 16 s on 4 vCPUs (AMD EPYC).", "Our DFT code, r²SCAN+SOC single point with density of states (4 atoms, 14×14×14 k-mesh): 22 s on 16 vCPUs (AMD EPYC).", "Together these used 14 vCPU-minutes."]}}